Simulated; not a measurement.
{"formula": "ScW6Mo5", "space_group": "Immm", "property": "plasma frequency and Fermi velocity", "method": {"name": "r²SCAN", "program": "The DFT code and BoltzTraP2 26.3.1", "known_error": "In our tests on 28 metals, its plasma frequencies missed the measured ones by 13% in the median and were mostly too high, most of all in the magnets Fe and FeSn, at 1.7 and 2.6 times the measured."}, "notes": ["BoltzTraP2 interpolated the bands from 3306 irreducible k-points. The sums over the Fermi surface are at 300 K, without spin–orbit coupling. The plasma frequency is Drude's, unscreened. All electrons are taken to have one mean free path λ, which isn't calculated. Correlations that make electrons heavier are left out."], "structure": {"cell": {"a": 4.496, "b": 6.352, "c": 13.442}, "sites": [["Sc", "2a", 0, 0, 0], ["W", "4h", 0, 0.2437, 0.5], ["W", "8l", 0, 0.2536, 0.1698], ["Mo", "2d", 0.5, 0, 0.5], ["Mo", "4i", 0, 0, 0.3335], ["Mo", "4j", 0.5, 0, 0.1663]], "relaxed_in": "r²SCAN", "starting_structure": "a calculated one from the Alexandria database"}, "values": {"plasma_frequency_eV": 5.62, "rms_fermi_velocity_1e5_m_per_s": 6.12, "resistivity_times_mean_free_path_1e-16_ohm_m2": 10.3, "lowest_plasma_frequency_eV": 5.48, "highest_plasma_frequency_eV": 5.79, "resistivity_times_mean_free_path_along_best_axis_1e-16_ohm_m2": 9.79, "resistivity_times_mean_free_path_along_worst_axis_1e-16_ohm_m2": 10.8}, "ground_state": {"method": "r²SCAN", "program": "dft", "energy_above_hull_meV_per_atom": 67, "magnetic_order": "none"}, "notes_on_the_results": {"notes": ["The plasma frequency is 5.79 eV along b, 5.60 along a and 5.48 along c, with a root mean square of 5.62. On their own k-mesh, these sums have 0.52 states per eV and atom at the Fermi level.", "The resistivity times λ is 9.79 × 10⁻¹⁶ Ω m² along b, 10.3 along c and 10.8 along a, with a harmonic mean of 10.3."]}, "run_times": {"this_property": ["r²SCAN single point with band energies, 12 runs (12 atoms, 240 k-points): from 12 s (bands at 77 k-points) to 60 s (bands at 1,102 k-points) on 16 vCPUs, summing to 5.8 min.", "BoltzTraP2, band interpolation and Boltzmann transport, 4 runs (12 atoms): from 5 s (8 bands, 77 irreducible k-points) to 15 s (9 bands, 1,178 irreducible k-points) on 4 vCPUs (AMD EPYC), summing to 39 s.", "BoltzTraP2, band interpolation and Boltzmann transport (12 atoms, 9 bands, 3,306 irreducible k-points): 39 s on 32 vCPUs (AMD EPYC).", "Together these used 1.9 vCPU-hours."]}}